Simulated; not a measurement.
{"formula": "CsMgH3", "space_group": "R-3m", "property": "point defect", "of": {"defect": "interstitial H"}, "method": {"name": "HSE06 supercell at one k-point, with the atoms held where r²SCAN left them after a search in PBEsol, and corrected for its size", "program": "VASP 6.6.1, with our DFT code for the band gap and the permittivities, and pydefect 0.10.1 for the correction"}, "notes": ["Charges from +1 to −1 were calculated, in a supercell of 60 atoms whose images lie 10.3 Å apart. There, at one mean-value k-point, away from Γ, VASP relaxed eleven defect structures with PBEsol, and then, with r²SCAN, the best at each charge that the defect held. A relaxation stops, often at its first step in the second functional, once it is predicted to gain under 4 meV more in the first or 8 meV in the second, and that gain is counted. One that runs out of steps may have up to 50 meV left. The size correction (after Kumagai and Oba) uses a static permittivity of 7.9.", "Only its likeliest places were calculated, so a lower one may have been missed. Only the nearest neighbours are listed, so longer bonds may be left out.", "The remaining notes are on the crystal's structure and ground state.", "The measured crystal that matches it was made under high pressure, and may be only metastable at normal pressure.", "The gap in r²SCAN is typically 20 to 30% too narrow, by our tests."], "caution": "Some of these results are doubtful; see the notes after them.", "values": {"host_band_gap_eV": 3.67, "stable_charges": null, "transition_levels": [{"charges": "+1/-1", "above_valence_band_eV": null, "below_conduction_band_eV": null}]}, "structure": {"cell": {"a": 6.232, "c": 22.249}, "sites": [["Cs", "3a", 0, 0, 0], ["Cs", "6c", 0, 0, 0.2132], ["Mg", "3b", 0, 0, 0.5], ["Mg", "6c", 0, 0, 0.3791], ["H", "9e", 0.5, 0, 0], ["H", "18h", 0.1362, 0.8638, 0.5591]], "relaxed_in": "r²SCAN", "starting_structure": "a measured one, of the deuterated compound, from the Crystallography Open Database"}, "ground_state": {"method": "r²SCAN", "program": "our DFT code", "energy_above_hull_meV_per_atom": 0, "magnetic_order": "none"}, "notes_on_the_results": {"notes": ["VASP then ran HSE06 on four of the defect's structures and on the perfect cell, with the atoms held. Those are the states that were stable in r²SCAN or might become so, and the hybrid hasn't tested any other charge. The valence-band top is the perfect cell's highest level, moved by r²SCAN's step from its k-point to the true top, and the gap of 3.7 eV is HSE06's by our DFT code.", "As the Fermi level rises through the gap, the defect's charge seems to go from +1 to −1. (+1/−1) isn't settled: at a charge of 0, the study in r²SCAN, with self-interaction taken out, traps its electron, and the hybrid binds it less than that study does, and by under 0.6 eV if at all, on a structure from that study. Whatever that state's energy, the charges +1 and −1 cross 2.77 eV above the valence-band top and 0.90 eV below the conduction-band bottom, so the donor level is at least that deep. The charge of −1 may not be stable at all, since the state at a charge of 0 may lie lower.", "Counting from the valence-band top, the study from r²SCAN's energies, in the same gap, has (+1/0) at 2.62 eV; (0/−1) unsettled at 2.91 eV. That study's energy at a charge of 0 isn't plain r²SCAN's, whose self-interaction tends to spread a carrier. The trapped electron's energy is taken from its orbital, as calculated in the same structure without that carrier.", "At a charge of −1, it has 1 Mg at 1.73 Å and 1 Cs at 2.59 Å, and one H atom has moved 1.1 Å away from it. At a charge of +1, it has 1 H at 0.76 Å.", "With self-interaction taken out, the study in r²SCAN traps an electron 1.06 eV from the conduction-band bottom, at a charge of 0. Methods can differ by half an eV or more on such a carrier, even on one structure.", "These further numbers aren't settled. A state at a charge of 0 isn't counted, since a carrier is bound less than in r²SCAN with its self-interaction taken out. If it is counted, then by HSE06's own states, at +1, 0 and −1, the metastable (+1/0) lies 0.53 eV below the conduction-band bottom.", "HSE06 often makes so wide a gap too narrow, by a few tenths of an eV or, in the widest, by over 2 eV, so levels may lie further from one edge or both than is given, and one just inside the true gap may be missed.", "Another form of this crystal is 3 meV per atom lower, so this one may be unstable to a distortion that this supercell can't hold."], "on_the_method": {"known_error": "This sort of defect wasn't checked systematically, but donors' levels deeper than 0.1 eV were 0.3 eV from measured ones on average, and anion vacancies' 0.5 eV."}}, "run_times": {"this_property": ["Our DFT code, r²SCAN single point (15 atoms, 49 k-points): 6 s on 4 vCPUs (Intel Xeon).", "Our DFT code, HSE06 single point with band energies (15 atoms, 25 k-points, bands at 2 k-points): 21 s on 16 vCPUs (AMD EPYC).", "Our DFT code, r²SCAN single point with band energies (15 atoms, 108 k-points, bands at 4 k-points): 10 s on 4 vCPUs (Intel Xeon).", "Our DFT code, r²SCAN DFPT Γ-point phonons, permittivity and Born charges with their ground state (15 atoms, 49 k-points, further k-points of its own for the field's response): 17 s on 16 vCPUs (AMD EPYC).", "pydefect, finite-size charge corrections, 18 runs: 2 to 4 s each on 4 vCPUs, summing to 47 s.", "Its runs, timed or not, include those on the perfect crystal, and the semilocal search for the defect's structures."]}}